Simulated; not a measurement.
{"formula": "Sr2NiCuSn4", "space_group": "Amm2", "property": "plasma frequency and Fermi velocity", "method": {"name": "r²SCAN", "program": "The DFT code and BoltzTraP2 26.3.1", "known_error": "In our tests on 28 metals, its plasma frequencies missed the measured ones by 13% in the median and were mostly too high, most of all in the magnets Fe and FeSn, at 1.7 and 2.6 times the measured."}, "notes": ["BoltzTraP2 interpolated the bands from 484 irreducible k-points. The sums over the Fermi surface are at 300 K, without spin–orbit coupling. The plasma frequency is Drude's, unscreened. All electrons are taken to have one mean free path λ, which isn't calculated. Correlations that make electrons heavier are left out."], "structure": {"cell": {"a": 4.527, "b": 4.613, "c": 19.057}, "sites": [["Sr", "2a", 0, 0, 0], ["Sr", "2b", 0.5, 0, 0.2188], ["Ni", "2a", 0, 0, 0.7918], ["Cu", "2b", 0.5, 0, 0.4347], ["Sn", "2a", 0, 0, 0.3588], ["Sn", "2a", 0, 0, 0.6591], ["Sn", "2b", 0.5, 0, 0.5691], ["Sn", "2b", 0.5, 0, 0.8579]], "relaxed_in": "r²SCAN", "starting_structure": "a calculated one from the Open Quantum Materials Database"}, "values": {"plasma_frequency_eV": 4.2, "rms_fermi_velocity_1e5_m_per_s": 6.52, "resistivity_times_mean_free_path_1e-16_ohm_m2": 18.9, "lowest_plasma_frequency_eV": 3.42, "highest_plasma_frequency_eV": 4.63, "resistivity_times_mean_free_path_along_best_axis_1e-16_ohm_m2": 15.1, "resistivity_times_mean_free_path_along_worst_axis_1e-16_ohm_m2": 29.9}, "ground_state": {"method": "r²SCAN", "program": "dft", "energy_above_hull_meV_per_atom": 0, "magnetic_order": "none"}, "notes_on_the_results": {"notes": ["The plasma frequency is 4.63 eV along a, 4.43 along b and 3.42 along c, with a root mean square of 4.20. On their own k-mesh, these sums have 0.39 states per eV and atom at the Fermi level.", "The resistivity times λ is 15.1 × 10⁻¹⁶ Ω m² along a, 16.9 along b and 29.9 along c, with a harmonic mean of 18.9."]}, "run_times": {"this_property": ["r²SCAN single point with band energies (8 atoms, 280 k-points, bands at 79 k-points): 38 s on 4 vCPUs (AMD EPYC).", "r²SCAN single point with band energies, 4 runs (8 atoms, 280 k-points): from 17 s to 26 s (both of those: bands at 320 k-points) on 16 vCPUs (AMD EPYC), summing to 90 s.", "BoltzTraP2, band interpolation and Boltzmann transport, 3 runs (8 atoms, 5 bands): from 5 s (79 irreducible k-points) to 8 s (484 irreducible k-points) on 4 vCPUs, summing to 18 s.", "Together these used 28 vCPU-minutes."]}}